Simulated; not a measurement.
{"subject": "Diffusion of one Rh adatom at a B step (with a triangular microfacet), with Ni in every second site of its edge, of Rh(111)", "series": ["Rh adatoms at a B step (with a triangular microfacet) of Rh(111), with a solute in its edge, in which the solute changes"], "substrate": "The cell has Ni₂Rh₉₄ and one adatom, in 10.69 × 12.54 Å at 90°, and is 24.7 Å high. It was cut from the fcc crystal (a = 3.780 Å in PBEsol), with close-packed rows along x, and its lowest 48 atoms are held. The slab is the vicinal (3 3 2) face, whose straight steps have no kinks and lie only five or six rows apart. The added element's arrangement is a chosen model, and wasn't compared with others, such as mixed, clustered or misfitted ones. The clean slab was relaxed in each semilocal method, also from one random shake, which found nothing lower by over 0.02 eV. No other reconstruction was tried, whatever the real face does.", "method": {"PBEsol": "Plane-wave PAW in the DFT code, with a cutoff of 420 eV (the middle of a smooth one), 3 × 3 k-points centred on Γ, Gaussian smearing of 0.15 eV extrapolated to zero, and a dipole correction. Spin is collinear, with a free moment. Each site and saddle is converged to 0.03 eV/Å on DFT's own forces, and each saddle's DFT curvature along its path is negative or nearly zero, unless a doubt says otherwise. Forces had an SCF tolerance of 1e-6 eV an atom, which is looser than the default. Each energy had the default, and the program's search for lower electronic states. In a magnetic slab that search keeps the order of the slab's moments.", "r²SCAN+rVV10": "Converged in the same way at its own lattice constant (+0.2%), with a cutoff of 510 eV. Its points began at PBEsol's, and it had no search of its own for other sites or paths.", "RPBE": "Converged in the same way at its own lattice constant (+1.9%), with a cutoff of 420 eV. Its points began at PBEsol's, and it had no search of its own for other sites or paths.", "search": "The learned potential PET-OMat-S v1.0.0 and then PET-MAD-S v1.6.0, corrected to this case's 46 PBEsol points, proposed the structures. From 26 unlike places it found 9 sites and traced 9 paths between sites, and 6 exchanges with one surface atom, of which DFT followed the lowest if it came within about 0.6 eV of the hops. Every energy here is DFT's, but which sites a saddle joins, and the stability of each point in other directions, rest on that corrected potential.", "left_out": "The energies have no zero-point or thermal part, and no spin–orbit coupling. The cell is neutral, and the surface has no defects but those named."}, "known_errors": ["Against 5 measured barriers along steps, r²SCAN+rVV10's median error is 35% (0.27 eV), and against 10 measured Ehrlich–Schwoebel barriers it is 0.15 eV (120% of their mean size), with 0.68 eV the worst. PBEsol's are 39% and 136%, and RPBE's 30% and 98%. Always guessing the median measured value would err by 18% and 0.05 eV (44%), so both miss our marks. It was noticed afterwards that one measured descent probably counts from a trap at the step's brink. Counted so, r²SCAN+rVV10's median error falls to 0.10 eV (85%), which still misses. Real steps have kinks, at which descent can be easier. On flat faces, mostly of metals, r²SCAN+rVV10's barriers have a median error of 26% against 87 measurements, which misses our mark of 20%.", "Against 26 measured adsorption energies of metal atoms, nearly all on metals, r²SCAN+rVV10's median error is 26% (0.53 eV; always guessing the measured median gives 15%), and it binds too strongly in 21. That misses our mark of 10%.", "A harder search from other starts, begun on another potential, was made for 7 random cases of this sort (1 slower one had not ended, and may do worse). It changed none of 27 barriers by over 0.03 eV, and 1 more had a value in only one of the searches. Rearranged structures are only met by chance, and it met one over 0.1 eV below the usual search's lowest in none of those cases.", "In 4 random cases at steps, one more layer with a finer k-mesh and more vacuum changed barriers by a mean of 0.02 eV (4% of their mean size) and at most 0.05 eV, and adsorption energies by a mean of 0.01 eV (1% or less of their mean size) and at most 0.01 eV. It changed one case's Ehrlich–Schwoebel barriers by more, from +0.09 to -0.06 eV by a hop, and from -0.07 to -0.16 by exchange. Wider terraces weren't tried. "], "meanings": "An adsorption energy is from the clean slab and the free atom, and is negative where the atom binds. The terrace's hop runs along the step, between the first and second rows behind the edge's own. A barrier for descending counts from the lowest site at the brink, or from the terrace's if the brink has none. An Ehrlich–Schwoebel barrier is the descent's saddle less that of the terrace's hop. In an exchange the adatom takes the place of an atom of the edge, and pushes it out to the step's foot. Exchange on the terrace and along the foot isn't covered, though on some (100) faces it is the terrace's easier move.", "doubts": ["Some of these results are doubtful; see the notes after them."], "energies_eV": {"barrier for hopping on the terrace": {"RPBE": 0.177}, "barrier for hopping along the step's foot": {"PBEsol": 0.569, "r²SCAN+rVV10": 0.562, "RPBE": 0.483}, "barrier for descending by a hop": {"PBEsol": 0.641, "r²SCAN+rVV10": 0.708, "RPBE": 0.566}, "Ehrlich–Schwoebel barrier, by a hop": {"PBEsol": 0.422, "r²SCAN+rVV10": 0.475, "RPBE": 0.366}, "barrier for descending by exchange": {"PBEsol": 0.196, "r²SCAN+rVV10": 0.097, "RPBE": 0.179}, "Ehrlich–Schwoebel barrier, by exchange": {"PBEsol": -0.023, "r²SCAN+rVV10": -0.136, "RPBE": -0.021}, "energy at the step's foot, from the terrace": {"PBEsol": -0.97, "r²SCAN+rVV10": -0.874, "RPBE": -0.731}, "adsorption energy at the step's foot": {"PBEsol": -5.914, "r²SCAN+rVV10": -5.119, "RPBE": -4.379}}, "agreement_between_methods": ["The barrier for hopping along the step's foot spans 0.086 eV among these 3 methods, or 16% of their mean size.", "The adsorption energy at the step's foot spans 1.535 eV among these 3 methods, or 30% of their mean size.", "Of descent by a hop and descent by exchange, descent by exchange is lower in PBEsol, r²SCAN+rVV10 and RPBE.", "They agree on the sign of each energy that more than one of them gives."], "rates_per_second": {"about": "At 25, 100, 250 and 400 °C, for crossing one copy of that saddle from the site that its barrier counts from, by transition-state theory with no tunnelling or recrossing. Every method takes PBEsol's prefactors, which treat the adatom alone, on a held slab, as a quantum harmonic oscillator. The prefactors haven't been checked against measurements, and an error of 0.1 eV in a barrier changes a rate 49-fold at 25 °C and 5.6-fold at 400 °C.", "hopping on the terrace": {"prefactor": "2.3e12, 2.3e12, 2.3e12, 2.3e12 (from vibrations of 2.7, 2.9 and 5.8 THz at the site, and 3.5 and 5.8 THz across the saddle)", "PBEsol": "7.8e8, 3.9e9, 2.4e10, 6.6e10", "r²SCAN+rVV10": "7.8e8, 3.9e9, 2.4e10, 6.6e10", "RPBE": "2.3e9, 9.2e9, 4.5e10, 1.1e11", "fastest_over_slowest": "3, 2.4, 1.9, 1.6"}, "hopping along the step's foot": {"prefactor": "1.5e12, 1.5e12, 1.5e12, 1.5e12 (from vibrations of 1.9, 3.5 and 5.6 THz at the site, and 4.9 and 5.2 THz across the saddle)", "PBEsol": "3.5e2, 3.0e4, 4.8e6, 8.0e7", "r²SCAN+rVV10": "4.6e2, 3.7e4, 5.6e6, 9.0e7", "RPBE": "1.0e4, 4.4e5, 3.2e7, 3.5e8", "fastest_over_slowest": "28, 15, 6.7, 4.4"}, "descending by a hop": {"prefactor": "1.8e12, 1.8e12, 1.8e12, 1.8e12 (from vibrations of 2.8, 2.9 and 5.8 THz at the site, and 4.7 and 5.6 THz across the saddle)", "PBEsol": "2.7e1, 4.0e3, 1.2e6, 2.9e7", "r²SCAN+rVV10": "2.0e0, 5.0e2, 2.8e5, 9.2e6", "RPBE": "5.0e2, 4.2e4, 6.5e6, 1.1e8", "fastest_over_slowest": "2.5e2, 83, 23, 12"}, "descending by exchange": {"prefactor": "2.3e12, 2.3e12, 2.3e12, 2.3e12 (assumed to be that for hopping on the terrace, so these rates may be tenfold off or more)", "note": "The barrier is under 3 kT from 250 °C in r²SCAN+rVV10. The motion is then no longer by separate hops, and the rate is only a scale.", "PBEsol": "1.1e9, 5.1e9, 2.9e10, 7.7e10", "r²SCAN+rVV10": "5.2e10, 1.1e11, 2.6e11, 4.2e11", "RPBE": "2.1e9, 8.6e9, 4.3e10, 1.0e11", "fastest_over_slowest": "47, 22, 9, 5.5"}}, "sites_and_saddles_in_PBEsol": {"terrace site": {"nearest_neighbours_A": "1 Rh at 2.43, 1 Rh at 2.44, 1 Rh at 2.45", "distance_beyond_the_edge's_row_A": -3.76, "height_over_the_edge's_row_A": 1.93, "most_displaced_atom_of_the_slab": "Rh, by 0.09 Å", "adatom's_Bader_charge_e": 0.01, "adatom's_Hirshfeld_moment_muB": 0.0, "change_in_the_work_function_eV": -0.32, "atoms_around_the_adatom_A": "Rh 0.00 0.00 0.00; Rh -1.40 -0.46 -1.93; Rh 1.42 -0.46 -1.94; Rh 0.01 1.91 -1.53; Rh 0.01 -2.71 -2.34; Rh -2.66 1.84 -1.57; Rh 2.70 1.84 -1.57; Rh 0.01 0.69 -3.94"}, "saddle on the terrace": {"nearest_neighbours_A": "2 Rh at 2.39", "distance_beyond_the_edge's_row_A": -3.31, "height_over_the_edge's_row_A": 1.96, "most_displaced_atom_of_the_slab": "Rh, by 0.13 Å", "adatom's_Bader_charge_e": 0.01, "adatom's_Hirshfeld_moment_muB": 0.27, "cell's_moment_muB": 0.61, "change_in_the_work_function_eV": -0.3, "adatom's_rough_share_of_the_motion_along_the_path": 0.96, "atoms_around_the_adatom_A": "Rh 0.00 0.00 0.00; Rh -0.71 -0.93 -2.08; Rh 0.76 1.52 -1.68; Rh -1.93 1.37 -1.63; Rh 2.00 -0.83 -2.00; Rh -0.66 3.63 -1.34; Rh -3.33 -0.85 -2.06; Rh 3.39 1.41 -1.68; Rh 0.71 -3.15 -2.46; Rh 0.71 0.26 -4.06"}, "site at the brink": {"energy_over_the_terrace_site_eV": -0.015, "nearest_neighbours_A": "1 Ni at 2.35, 2 Rh at 2.43", "distance_beyond_the_edge's_row_A": -1.26, "height_over_the_edge's_row_A": 1.8, "most_displaced_atom_of_the_slab": "Ni, by 0.15 Å", "adatom's_Bader_charge_e": -0.06, "adatom's_Hirshfeld_moment_muB": 0.0, "change_in_the_work_function_eV": -0.29, "atoms_around_the_adatom_A": "Rh 0.00 0.00 0.00; Ni 0.00 1.67 -1.66; Rh 1.40 -0.68 -1.87; Rh -1.40 -0.68 -1.87; Rh 2.64 1.57 -1.53; Rh -2.64 1.57 -1.53; Rh 0.00 -2.91 -2.26; Rh 0.00 0.51 -3.87"}, "saddle of the descent by a hop": {"energy_over_the_terrace_site_eV": 0.626, "nearest_neighbours_A": "1 Ni at 2.24, 1 Rh at 2.28", "distance_beyond_the_edge's_row_A": 0.79, "height_over_the_edge's_row_A": 1.28, "most_displaced_atom_of_the_slab": "Rh, by 0.30 Å", "adatom's_Bader_charge_e": -0.03, "adatom's_Hirshfeld_moment_muB": 0.06, "cell's_moment_muB": 0.14, "change_in_the_work_function_eV": -0.23, "adatom's_rough_share_of_the_motion_along_the_path": 0.95, "atoms_around_the_adatom_A": "Rh 0.00 0.00 0.00; Ni -1.56 -0.59 -1.49; Rh 1.71 -0.56 -1.40; Rh 0.06 -2.67 -1.69; Rh 0.06 0.68 -3.13; Rh -2.63 -2.79 -1.74; Rh -2.62 0.72 -3.25; Rh -1.27 -1.61 -3.72"}, "saddle of the descent by exchange": {"energy_over_the_terrace_site_eV": 0.182, "nearest_neighbours_A": "1 Ni at 2.28, 2 Rh at 2.45", "distance_beyond_the_edge's_row_A": -0.77, "height_over_the_edge's_row_A": 1.4, "most_displaced_atom_of_the_slab": "Ni, by 0.93 Å, with its neighbours 1 Rh at 2.28, 2 Rh at 2.38, 2 Rh at 2.68 Å", "adatom's_Bader_charge_e": -0.08, "adatom's_Hirshfeld_moment_muB": 0.52, "cell's_moment_muB": 2.0, "change_in_the_work_function_eV": -0.15, "adatom's_rough_share_of_the_motion_along_the_path": 0.31, "atoms_around_the_adatom_A": "Rh 0.00 0.00 0.00; Ni 0.00 1.90 -1.26; Rh -1.40 -1.26 -1.57; Rh 1.40 -1.26 -1.57; Rh -2.53 1.02 -1.21; Rh 2.54 1.02 -1.21; Rh 0.00 -0.03 -3.50; Rh 0.00 -3.48 -1.96; Rh -1.38 2.27 -3.17; Rh 1.39 2.27 -3.17"}, "site at the step's foot": {"energy_over_the_terrace_site_eV": -0.97, "nearest_neighbours_A": "1 Rh at 2.49, 1 Rh at 2.55, 1 Rh at 2.59, 1 Ni at 2.60, 1 Rh at 2.60", "distance_beyond_the_edge's_row_A": 2.26, "height_over_the_edge's_row_A": -0.04, "most_displaced_atom_of_the_slab": "Rh, by 0.09 Å", "adatom's_Bader_charge_e": -0.04, "adatom's_Hirshfeld_moment_muB": 0.0, "change_in_the_work_function_eV": -0.07, "atoms_around_the_adatom_A": "Rh 0.00 0.00 0.00; Rh -0.01 -1.00 -2.28; Rh 1.31 -2.16 -0.35; Rh 1.34 1.28 -1.80; Ni -1.32 -2.19 -0.42; Rh -1.34 1.28 -1.82; Rh -2.68 -0.98 -2.20; Rh 2.70 -0.98 -2.20; Rh 0.01 3.57 -1.45"}, "saddle along the step's foot": {"energy_over_the_terrace_site_eV": -0.401, "nearest_neighbours_A": "1 Rh at 2.37, 1 Rh at 2.39, 2 Rh at 2.70", "distance_beyond_the_edge's_row_A": 2.23, "height_over_the_edge's_row_A": -0.04, "most_displaced_atom_of_the_slab": "Rh, by 0.16 Å", "adatom's_Bader_charge_e": 0.02, "adatom's_Hirshfeld_moment_muB": 0.0, "change_in_the_work_function_eV": -0.1, "adatom's_rough_share_of_the_motion_along_the_path": 0.96, "atoms_around_the_adatom_A": "Rh 0.00 0.00 0.00; Rh 0.00 -2.35 -0.30; Rh 0.00 1.42 -1.92; Rh 1.34 -0.95 -2.14; Rh -1.34 -0.95 -2.14; Rh 2.67 1.33 -1.85; Rh -2.67 1.33 -1.85; Ni 2.68 -2.25 -0.41; Ni -2.68 -2.25 -0.41; Rh 1.35 3.60 -1.46; Rh -1.35 3.60 -1.46"}}, "clean_surface": {"work_function_eV": {"PBEsol": 5.08, "r²SCAN+rVV10": 4.98, "RPBE": 4.77}, "largest_Hirshfeld_moment_of_an_atom_muB": {"PBEsol": 0.0, "r²SCAN+rVV10": 1.03, "RPBE": 0.32}}, "free_atom": {"moment_muB": {"PBEsol": 3.0, "r²SCAN+rVV10": 3.0, "RPBE": 3.0}}, "notes_on_the_results": {"doubts": ["For the terrace site, the program warned in RPBE that it couldn't confirm the electronic state as the lowest.", "The methods give the adatom unlike spins at its lowest site, with 0.0 μB in PBEsol, 1.1 μB in r²SCAN+rVV10 and 0.4 μB in RPBE.", "The clean slab is magnetic in r²SCAN+rVV10 (up to 1.03 μB on an atom) and RPBE (up to 0.32 μB on an atom), but not in PBEsol. That magnetism may be an error of the functional, which its values then carry."]}, "run_times": ["r²SCAN+rVV10 relaxation of a bulk metal in the DFT code (1 atoms): 9 s on 8 vCPUs (AMD EPYC).", "r²SCAN+rVV10 relaxation of a clean slab (96 atoms): 2,482 s on 16 vCPUs (AMD EPYC).", "PBEsol relaxation of a bulk metal in the DFT code (1 atoms): 8 s on 8 vCPUs (AMD EPYC).", "PBEsol relaxation of a clean slab, 2 runs (96 atoms): 228 to 1,374 s each on 16 vCPUs (Intel Xeon).", "search for sites and paths on the learned potential PET-OMat-S v1.0.0 (97 atoms): 594 s on 8 vCPUs (AMD EPYC).", "PBEsol single points that steer the search in the DFT code, 10 runs (97 atoms): 140 to 848 s each on 16 vCPUs (AMD EPYC, Intel Xeon).", "search for sites and paths on the learned potential PET-MAD-S v1.6.0, corrected to the DFT points so far, 5 runs (97 atoms): 367 to 863 s each on 8 vCPUs (AMD EPYC, Intel Xeon).", "PBEsol points that settle a minimum, and its search for lower states, in the DFT code, 5 runs (97 atoms): 687 to 1,977 s each on 16 vCPUs (AMD EPYC, Intel Xeon).", "PBEsol points that settle a saddle, and its search for lower states, in the DFT code, 6 runs (97 atoms): 783 to 1,492 s each on 16 vCPUs (AMD EPYC).", "PBEsol single point of a clean slab, with the search for lower states, in the DFT code (96 atoms): 615 s on 16 vCPUs (AMD EPYC).", "PBEsol states of a free atom in the DFT code (1 atoms): 15 s on 8 vCPUs (AMD EPYC).", "PBEsol single points for the adatom's vibrations in the DFT code, 6 runs (97 atoms): 666 to 5,119 s each on 16 vCPUs (AMD EPYC, Intel Xeon).", "r²SCAN+rVV10 single point of a clean slab, with the search for lower states, in the DFT code (96 atoms): 1,248 s on 16 vCPUs (AMD EPYC).", "r²SCAN+rVV10 states of a free atom in the DFT code (1 atoms): 51 s on 8 vCPUs (AMD EPYC).", "r²SCAN+rVV10 points that settle a minimum, and its search for lower states, in the DFT code, 3 runs (97 atoms): 1,329 to 2,737 s each on 32 vCPUs (AMD EPYC, Intel Xeon).", "r²SCAN+rVV10 points that settle a saddle, and its search for lower states, in the DFT code, 6 runs (97 atoms): 1,790 to 3,378 s each on 32 vCPUs (AMD EPYC, Intel Xeon).", "RPBE relaxation of a bulk metal in the DFT code (1 atoms): 8 s on 8 vCPUs (AMD EPYC).", "RPBE relaxation of a clean slab, 2 runs (96 atoms): 1,215 to 3,176 s each on 16 vCPUs (Intel Xeon).", "RPBE single point of a clean slab, with the search for lower states, in the DFT code (96 atoms): 1,026 s on 16 vCPUs (AMD EPYC).", "RPBE states of a free atom in the DFT code (1 atoms): 13 s on 8 vCPUs (AMD EPYC).", "RPBE points that settle a minimum, and its search for lower states, in the DFT code, 3 runs (97 atoms): 924 to 1,365 s each on 16 vCPUs (AMD EPYC).", "RPBE points that settle a saddle, and its search for lower states, in the DFT code, 6 runs (97 atoms): 1,414 to 4,561 s each on 16 vCPUs (AMD EPYC, Intel Xeon, Intel Xeon 6975P-C, Intel Xeon Platinum 8259CL)."]}